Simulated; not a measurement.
{"formula": "KGdCu2F8", "space_group": "I422", "property": "band gap", "method": {"name": "HSE06, without phonons or spin–orbit coupling", "program": "dft", "known_error": "In our tests on 44 magnetic insulators of 3d metals, HSE06 missed the measured gap, mostly an edge of absorption, by 0.7 eV on average, and was usually too wide."}, "notes": ["Whether the gap is direct is judged in the zone of the magnetic cell, which is twice as large as the crystal's primitive cell and folds its bands.", "Excitations within a partly filled d shell can absorb light far below this gap.", "HSE06 with spin–orbit coupling isn't set up here for magnets.", "The remaining notes are on the crystal's structure and ground state.", "r²SCAN can choose the wrong magnetic order, or give one to a crystal that really has none."], "values": {"band_gap_eV": 5.56, "gap_type": "indirect", "least_direct_gap_eV": 5.62, "band_gap_with_spin_orbit_eV": null}, "structure": {"cell": {"a": 5.675, "c": 10.337}, "sites": [["K", "2a", 0, 0, 0], ["Gd", "2b", 0, 0, 0.5], ["Cu", "4d", 0, 0.5, 0.25], ["F", "16k", 0.1453, 0.3077, 0.6241]], "relaxed_in": "r²SCAN", "starting_structure": "a calculated one, made by putting other elements into a structure from the Materials Project or the Crystallography Open Database and relaxing it with the learned potential PET-OMat"}, "ground_state": {"method": "r²SCAN", "program": "dft", "energy_above_hull_meV_per_atom": 20, "band_gap_eV": 2.44, "magnetic_order": "antiferromagnetic"}, "run_times": {"this_property": ["HSE06 single point with band energies (24 atoms, 32 k-points, bands at 1 k-point, spin-polarised): 32 s on 16 vCPUs (AMD EPYC)."]}}